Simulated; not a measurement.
{"formula": "Fe2P", "space_group": "Pnma", "property": "Bader charges", "method": {"name": "r²SCAN, with Bader's analysis of the density", "program": "our DFT code", "known_error": "In our tests on over 100 crystals, our DFT code's and VASP's mean charges of an element differed by 0.01 e in the median, and by about 0.3 e at most, in perchlorates, where our DFT code's match a calculation with all the electrons."}, "notes": ["Sites are numbered by element in the order of the structure's list, and are given only where an element's atoms differ by 0.05 e or more.", "A Bader charge is not an oxidation state: in a salt it's usually smaller, and in an alloy it also counts how the atoms share the space.", "Our own script averages the atoms' charges, and gives any maximum of the density on a bond between two like atoms of a non-metal or metalloid to those atoms.", "Electrons between the atoms, as in an electride, count as an atom's unless the density has a maximum there.", "The remaining notes are on the crystal's structure and ground state.", "r²SCAN puts the magnetic metals Cr, Fe and Co too low in energy beside many of their compounds, so one that has been made can seem unstable, most of all where that element is among its competing phases.", "r²SCAN can give a metal moments that are too large, or that the real one lacks, and can choose the wrong order."], "values": {"mean_charges_e": {"Fe": 0.4, "P": -0.81}, "charges_of_unlike_sites_e": {"Fe1": 0.65, "Fe2": 0.15}, "mean_basin_volumes_Å3": {"Fe": 9.9, "P": 13.5}}, "structure": {"cell": {"a": 5.948, "b": 3.422, "c": 6.542}, "sites": [["Fe", "4c", 0.0226, 0.25, 0.1642], ["Fe", "4c", 0.146, 0.25, 0.5665], ["P", "4c", 0.278, 0.25, 0.8739]], "relaxed_in": "r²SCAN", "starting_structure": "a calculated one from the Materials Cloud three-dimensional crystals database, as copied in the data set Massive Atomic Diversity"}, "ground_state": {"method": "r²SCAN", "program": "our DFT code", "energy_above_hull_meV_per_atom": 7, "magnetic_order": "ferromagnetic"}, "run_times": {"this_property": ["Our DFT code, r²SCAN single point with Bader charges (12 atoms, 660 k-points, spin-polarised): 25 s on 16 vCPUs (AMD EPYC)."]}}